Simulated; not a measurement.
{"formula": "CoNi2Cu", "space_group": "P4/mmm", "property": "optical response and colour of a metal", "method": {"name": "r²SCAN", "program": "dft", "known_error": "In our tests on 21 metals, its reflectance near 633 nm missed the measured one by 4 percentage points in the median, but by 19 to 28 in copper, TiN and AuAl₂, and in an earlier test by 38 in VN."}, "notes": ["The spectrum is that of independent particles, without local fields or spin–orbit coupling. The free electrons' damping isn't calculated, but taken as 0.1 eV. The transitions between bands are smeared by 0.1 eV, and their lifetimes, which would smooth peaks and dips, are left out.", "A reflectance is a flat surface's at normal incidence, and the colour is that of its mirror reflection in daylight. They and ε are means over polarisations. The film is free-standing and has that mean ε, and the sunlight is AM1.5G. The sphere is far smaller than the wavelength, and a value for a range is a mean over photon energy.", "r²SCAN puts the filled d bands of Cu too high, so any transitions from them begin too low, in a true metal by some tenths of an eV. These are the figures of the magnetic order that is given, and can change much with that order. The plasma energy and colour can be far off if the moments are false.", "The lowest plasmon is taken as the first energy at which ε₁ rises through zero with an ε₂ under 2, or under 5 if that zero is sharp. The strongest peak of energy loss can lie far higher. Over 8 eV ε₁ often grazes zero, so the plasmon can be many eV wide, and another zero could have counted. Its energy hasn't been tested against measurement.", "The remaining notes are on the crystal's structure and ground state.", "r²SCAN puts the magnetic metals Cr, Fe and Co too low in energy beside many of their compounds, so one that has been made can seem unstable, most of all where that element is among its competing phases.", "r²SCAN can give a metal moments that are too large, or that the real one lacks, and can choose the wrong order."], "structure": {"cell": {"a": 2.483, "c": 6.981}, "sites": [["Co", "1a", 0, 0, 0], ["Ni", "2h", 0.5, 0.5, 0.2433], ["Cu", "1b", 0, 0, 0.5]], "relaxed_in": "r²SCAN", "starting_structure": "a calculated one from the Alexandria database"}, "values": {"unscreened_plasma_energy_of_free_electrons_eV": 6.72, "least_unscreened_plasma_energy_over_polarisations_eV": 6.6, "polarisation_of_plasmon_and_onset": "none, as they are those of the mean ε", "lowest_plasmon_eV": 11.33, "interband_onset_eV": null, "reflectance_percent": {"450 nm": 59, "550 nm": 66, "633 nm": 72, "650 nm": 72}, "permittivity_at_633_nm": {"ε1": -16, "ε2": 19}, "interband_ε2": {"0.5 eV": 52, "0.75 eV": 47, "1 eV": 45, "1.25 eV": 38, "1.5 eV": 28, "2 eV": 18, "3 eV": 13, "5 eV": 4.4}, "plasmonic_quality_−ε1/ε2_at_633_nm": 0.82, "colour_CIELAB": {"L*": 85, "a*": 1, "b*": 6, "C*": 6}, "sunlight_absorbed_by_an_opaque_piece_percent": 28, "daylight_through_a_10_nm_film_percent": 24, "width_of_hyperbolic_range_eV": 0.0, "absorption_of_a_small_sphere_in_water_um2_per_um3": {"400 to 700 nm": 15, "700 to 1350 nm": 3.2}, "mean_interband_ε2_from_800_to_2500_nm": 42}, "ground_state": {"method": "r²SCAN", "program": "dft", "energy_above_hull_meV_per_atom": 35, "magnetic_order": "ferromagnetic"}, "notes_on_the_results": {"notes": ["The free electrons' plasma energy is 6.72 eV (6.8 across c and 6.6 along c). The mean ε₁ first rises through zero at 6.02 eV, but with an ε₂ of 5.2 that is too damped to count as a plasmon. The lowest zero that is sharp, or has little loss, is the plasmon at 11.33 eV.", "Up to 8 eV, the mean ε₂ of the transitions between bands has a local peak of 6.6 at 6.3 eV. It is already over 1 at 0.3 eV, the lowest energy that is looked at, so no onset is given. A clear window, in which it stays under 1 just above the plasmon, is looked for only where the plasmon lies under 5 eV.", "Between 0.5 and 5 eV, a small sphere of it in water absorbs with its most prominent peak at 4.73 eV, where its cross-section for each volume is 105 μm² per μm³ and ε is −2.4 + 4.3i. The sphere's plasmon needs ε₁ near −3.5 and a small ε₂.", "From 5.96 eV to 6.18 eV, ε₁ is negative for one polarisation and positive for another. But to count as hyperbolic it has to be larger in size than ε₂ in both, and no such range is 0.05 eV wide. Within that stretch it comes nearest at 6.04 eV, where ε is 0.17 + 5.3i across c and −0.19 + 5.4i along c."]}, "run_times": {"this_property": ["r²SCAN single point with independent-particle optics (4 atoms, 5,776 k-points, 2,888-point k-mesh for the optics, 71 bands, k·p interpolation between the k-points, spin-polarised): 2.2 min on 4 vCPUs (AMD EPYC)."]}}